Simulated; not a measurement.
{"formula": "La2MgAlSe5", "space_group": "Cmc2_1", "property": "electric field gradients and quadrupole couplings", "method": {"name": "r²SCAN+rVV10", "program": "dft", "known_error": "In our tests on 74 crystals, 83 quadrupole couplings of various elements lay typically 10% from the measured ones, and within 25% four times in five, though small ones can be far off."}, "notes": ["The gradients are for atoms at rest. Vzz is the tensor's principal value of largest size. A coupling is the size of eQVzz/h, for the isotope's tabulated quadrupole moment Q (Stone, IAEA, INDC(NDS)-0833, 2021). A site's number counts its element's sites in the structure's order."], "caution": "Some of these results are doubtful; see the notes after them.", "structure": {"cell": {"a": 3.99, "b": 17.724, "c": 12.489}, "sites": [["La", "4a", 0, 0.1204, 0], ["La", "4a", 0, 0.1338, 0.3545], ["Mg", "4a", 0, 0.2032, 0.6526], ["Al", "4a", 0, 0.4421, 0.2443], ["Se", "4a", 0, 0.0403, 0.6389], ["Se", "4a", 0, 0.2928, 0.0091], ["Se", "4a", 0, 0.3155, 0.3094], ["Se", "4a", 0, 0.3518, 0.6757], ["Se", "4a", 0, 0.4948, 0.9094]], "relaxed_in": "r²SCAN+rVV10", "starting_structure": "a calculated one from the Alexandria database"}, "values": {"sites": {"La1": {"Vzz_1e21_V_per_m2": 4.72, "asymmetry": 0.17, "isotope": "139La", "quadrupole_coupling_size_MHz": 23.5, "highest_NQR_line_MHz": 5.03}, "La2": {"Vzz_1e21_V_per_m2": -10.4, "asymmetry": 0.83, "isotope": "139La", "quadrupole_coupling_size_MHz": 51.8, "highest_NQR_line_MHz": 10.3}, "Mg": {"Vzz_1e21_V_per_m2": 0.27, "asymmetry": 0.23, "isotope": "25Mg", "quadrupole_coupling_size_MHz": 1.3, "highest_NQR_line_MHz": 0.386}, "Al": {"Vzz_1e21_V_per_m2": -0.84, "asymmetry": 0.74, "Vzz_axis": "towards a neighbouring Se", "isotope": "27Al", "quadrupole_coupling_size_MHz": 2.99, "highest_NQR_line_MHz": 0.825}, "Se1": {"Vzz_1e21_V_per_m2": 13.5, "asymmetry": 0.5}, "Se2": {"Vzz_1e21_V_per_m2": -4.58, "asymmetry": 0.79}, "Se3": {"Vzz_1e21_V_per_m2": 7.55, "asymmetry": 0.12}, "Se4": {"Vzz_1e21_V_per_m2": -2.39, "asymmetry": 0.79}, "Se5": {"Vzz_1e21_V_per_m2": 7.85, "asymmetry": 0.18}}}, "ground_state": {"method": "r²SCAN+rVV10", "program": "dft", "energy_above_hull_meV_per_atom": 86, "magnetic_order": "none"}, "notes_on_the_results": {"notes": ["By Löwdin's projections, Al's p orbital along the axis of Vzz holds 0.60 electrons, and the two across it 0.58 each on average. These counts move charge from anions to cations, so they compare only between sites with like neighbours, and to about 0.03 electron. In our tests an imbalance of under 0.2 electron followed the gradient poorly.", "At La1, La2, Mg, Se1, Se2, Se3, Se4 and Se5, a coarser mesh of k-points may change the gradient by up to a quarter, or by 0.04 × 10²¹ V/m² where it is small.", "Where the asymmetry is near 1, Vzz's sign and axis say little."]}, "run_times": {"this_property": ["r²SCAN+rVV10 single point with electric field gradients, 2 runs (18 atoms): 50 s (240 k-points) and 69 s (540 k-points) on 16 vCPUs (AMD EPYC).", "r²SCAN+rVV10 single point (18 atoms, 240 k-points): 42 s on 16 vCPUs (AMD EPYC).", "Together these used 43 vCPU-minutes."]}}